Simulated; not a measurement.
{"formula": "Ca2ScPt7As3", "space_group": "I-4m2", "property": "optical response and colour of a metal", "method": {"name": "r²SCAN", "program": "dft", "known_error": "In our tests on 21 metals, its reflectance near 633 nm missed the measured one by 4 percentage points in the median, but by 19 to 28 in copper, TiN and AuAl₂, and in an earlier test by 38 in VN."}, "notes": ["The spectrum is that of independent particles, without local fields or spin–orbit coupling. The free electrons' damping isn't calculated, but taken as 0.1 eV. The transitions between bands are smeared by 0.1 eV, and their lifetimes, which would smooth peaks and dips, are left out.", "A reflectance is a flat surface's at normal incidence, and the colour is that of its mirror reflection in daylight. They and ε are means over polarisations. The film is free-standing and has that mean ε, and the sunlight is AM1.5G. The sphere is far smaller than the wavelength, and a value for a range is a mean over photon energy.", "The lowest plasmon is taken as the first energy at which ε₁ rises through zero with an ε₂ under 2, or under 5 if that zero is sharp. The strongest peak of energy loss can lie far higher. Over 8 eV ε₁ often grazes zero, so the plasmon can be many eV wide, and another zero could have counted. Its energy hasn't been tested against measurement."], "structure": {"cell": {"a": 4.094, "c": 28.344}, "sites": [["Ca", "4e", 0, 0, 0.1658], ["Sc", "2a", 0, 0, 0], ["Pt", "2b", 0, 0, 0.5], ["Pt", "4e", 0, 0, 0.2957], ["Pt", "4f", 0, 0.5, 0.0684], ["Pt", "4f", 0, 0.5, 0.5699], ["As", "2c", 0, 0.5, 0.25], ["As", "4e", 0, 0, 0.3796]], "relaxed_in": "r²SCAN", "starting_structure": "a calculated one, made by putting other elements into a structure from the Materials Project or the Crystallography Open Database and relaxing it with the learned potential PET-OMat"}, "values": {"unscreened_plasma_energy_of_free_electrons_eV": 2.54, "least_unscreened_plasma_energy_over_polarisations_eV": 2.11, "polarisation_of_plasmon_and_onset": "across c", "lowest_plasmon_eV": 13.63, "interband_onset_eV": null, "reflectance_percent": {"450 nm": 47, "550 nm": 55, "633 nm": 58, "650 nm": 59}, "permittivity_at_633_nm": {"ε1": -2.3, "ε2": 22}, "interband_ε2": {"0.5 eV": 29, "0.75 eV": 27, "1 eV": 37, "1.25 eV": 37, "1.5 eV": 30, "2 eV": 21, "3 eV": 12, "5 eV": 7.9}, "plasmonic_quality_−ε1/ε2_at_633_nm": 0.1, "colour_CIELAB": {"L*": 79, "a*": -1, "b*": 6, "C*": 6}, "sunlight_absorbed_by_an_opaque_piece_percent": 44, "daylight_through_a_10_nm_film_percent": 23, "width_of_hyperbolic_range_eV": 0.0, "absorption_of_a_small_sphere_in_water_um2_per_um3": {"400 to 700 nm": 16, "700 to 1350 nm": 3.9}, "mean_interband_ε2_from_800_to_2500_nm": 33}, "ground_state": {"method": "r²SCAN", "program": "dft", "energy_above_hull_meV_per_atom": 0, "magnetic_order": "none"}, "notes_on_the_results": {"notes": ["The free electrons' plasma energy is 2.54 eV (2.7 across c and 2.1 along c). The plasmon is given for light polarised across c, where the crystal conducts best. That polarisation's ε₁ first rises through zero at 0.46 eV, but with an ε₂ of 37 that is too damped to count as a plasmon. The lowest zero that is sharp, or has little loss, is the plasmon at 13.63 eV.", "Up to 8 eV, the mean ε₂ of the transitions between bands has a local peak of 37 at 1.1 eV. For light polarised across c, the ε₂ of the transitions between bands is already over 1 at 0.3 eV, the lowest energy that is looked at, so no onset is given. A clear window, in which it stays under 1 just above the plasmon, is looked for only where the plasmon lies under 5 eV.", "At 633 nm, by axis, ε is −4.3 + 22i across c and 1.8 + 24i along c. Depending on the polarisation, it reflects 59% across c and 55% along c, a contrast of 4 points.", "The absorption of a small sphere of it in water has no strong, clear peak between 0.5 and 5 eV, but rises to 60 μm² per μm³ by 5 eV. The sphere's plasmon needs ε₁ near −3.5 and a small ε₂.", "From 2.76 eV to 4.45 eV, ε₁ is negative for one polarisation and positive for another, and that is the widest of several such stretches. But to count as hyperbolic it has to be larger in size than ε₂ in both, and no such range is 0.05 eV wide. Within that stretch it comes nearest at 3.64 eV, where ε is 1.8 + 9.1i across c and −2.4 + 11i along c."]}, "run_times": {"this_property": ["r²SCAN single point with independent-particle optics (13 atoms, 256 k-points, 128-point k-mesh for the optics, 224 bands, k·p interpolation between the k-points): 2.7 min on 4 vCPUs (AMD EPYC)."]}}